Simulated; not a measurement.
{"formula": "BaAg6F12", "space_group": "R-3m", "property": "surface energy and band edges", "of": {"face": "(0 1 -1 2)", "terminations": ["AgF2, with 2 F at 0.67 Å beneath it as cut", "AgF2, with 2 F at 0.67 Å beneath it as cut"]}, "method": {"name": "r²SCAN on a slab, with HSE06 for the band edges that are marked so", "program": "dft"}, "notes": ["The cut breaks 7.7 Ba–F (2.96 Å) and 5.1 Ag–F (2.14 Å) bonds per nm², besides 12.9 Ag–F (2.67 to 2.98 Å) contacts, for the two new faces together.", "The slab's two sides end in the same planes, but their atoms may lie differently, so its energy and stress are their means, and any pair of numbers has one for each.", "The slab is bare and stoichiometric. A learned potential (PET-OMat) chose its cut and starting positions, from which r²SCAN relaxed it, with its middle held.", "The remaining notes are on the crystal's structure and ground state.", "r²SCAN can choose the wrong magnetic order, or give one to a crystal that really has none."], "caution": "Some of these results are doubtful; see the notes after them.", "values": {"mean_surface_energy_J_per_m2": null, "ionisation_energy_eV": null, "electron_affinity_eV": null}, "structure": {"cell": {"a": 11.187, "c": 7.666}, "sites": [["Ag", "18h", 0.1249, 0.8751, 0.6556], ["Ba", "3a", 0, 0, 0], ["F", "18f", 0.2468, 0, 0], ["F", "18h", 0.0824, 0.9176, 0.3244]], "relaxed_in": "r²SCAN", "starting_structure": "a calculated one from the Alexandria database", "slab": {"atoms": 95, "thickness_A": 17.8, "surface_cell": {"a": 6.95, "b": 11.19, "gamma": 90.0}}}, "ground_state": {"method": "r²SCAN", "program": "dft", "energy_above_hull_meV_per_atom": 16, "magnetic_order": "antiferromagnetic"}, "notes_on_the_results": {"notes": ["The slab, or the cell that it's set against, may not have kept the crystal's state of spins and orbitals. So its figures are unreliable, and none is given as a value.", "The remaining notes are on the crystal's structure and ground state.", "In r²SCAN, a gap as narrow as this crystal's is often half the real one, or less."], "on_the_method": {"known_error": "None applies, since it gives no value."}}, "run_times": {"this_property": ["The learned potential PET-OMat, first guess at the structure, which DFT may not use (19 atoms): 13 s on 4 vCPUs (AMD EPYC).", "The learned potential PET-OMat, screening and relaxations of candidate slabs, 4 runs: from 78 s (at most 96 atoms, 1 face) to 7.7 min (at most 96 atoms, 12 faces) on 16 vCPUs, summing to 17 min.", "r²SCAN relaxation in a fixed cell, 13 runs (spin-polarised, cell with vacuum): from 95 s (76 atoms, 4 k-points, 5 steps) to 40 min (95 atoms, 24 k-points, 11 steps) on 16 vCPUs (AMD EPYC), summing to 2.1 h.", "r²SCAN relaxation in a fixed cell (114 atoms, 20 k-points, spin-polarised, cell with vacuum, 5 steps): 12 min on 32 vCPUs (AMD EPYC).", "r²SCAN single point, 19 runs (spin-polarised): from 35 s (38 atoms, 9 k-points, cell with vacuum) to 17 min (95 atoms, 40 k-points, cell with vacuum) on 16 vCPUs, summing to 1.8 h.", "r²SCAN single point with band energies, 3 runs (spin-polarised): from 17 s (19 atoms, 80 k-points, bands at 1 k-point) to 15 min (95 atoms, 40 k-points, bands at 17 k-points, cell with vacuum) on 16 vCPUs (AMD EPYC), summing to 21 min.", "r²SCAN single point with band energies (19 atoms, 3×3×3 k-mesh, bands at 1 k-point, spin-polarised): 21 s on 4 vCPUs (AMD EPYC).", "HSE06 single point with band energies, 2 runs (19 atoms, 3×3×3 k-mesh, bands at 7 k-points, spin-polarised): 77 to 86 s each on 16 vCPUs (AMD EPYC).", "PBEsol+U single point, 2 runs (19 atoms, 3×3×3 k-mesh, spin-polarised): 22 to 24 s each on 4 vCPUs (AMD EPYC).", "PBEsol+U search for the lowest filling of the orbitals (19 atoms, 3×3×3 k-mesh, spin-polarised, light settings): 40 s on 4 vCPUs (AMD EPYC).", "HSE06 single point with band energies (19 atoms, 3×3×3 k-mesh, bands at 6 k-points, spin-polarised): 1.7 min on 16 vCPUs (AMD EPYC).", "HSE06 single point, 4 runs (spin-polarised, cell with vacuum): from 3.2 min (38 atoms, 9 k-points) to 11 min (57 atoms, 6 k-points) on 16 vCPUs (AMD EPYC), summing to 30 min.", "HSE06 single point (76 atoms, 6 k-points, spin-polarised, cell with vacuum): 6.6 min on 32 vCPUs (AMD EPYC).", "Together these used 92 vCPU-hours.", "These runs were for 5 cuts of its faces together."]}}